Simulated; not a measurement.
{"material": "amorphous Zn₃₃Ga₃₁Sn₂₄In₁₂ oxide", "family": "amorphous oxide semiconductors", "design": {"base": "Zn", "second": "Ga", "second_percent": 31, "third": "Sn", "third_percent": 24, "fourth": "In", "fourth_percent": 12}, "nominal_atomic_percent": {"Ga": 12.63, "In": 4.89, "O": 59.27, "Sn": 9.78, "Zn": 13.44}, "method": "One cell of this glass, which learned potentials quenched from the melt and DFT then relaxed. One cell's values scatter about the glass's. Springs kept the hot anions from pairing. So fast a quench leaves more disorder than a real glass has, and the composition may really crystallise or unmix. VASP then calculated the cells in r²SCAN+rVV10 at one k-point, without spin. A cell counts as relaxed if no force is over 0.15 eV/Å. A learned potential proposes how the ions follow a strain or a field, and directions in which it slides are pinned. That can leave one cell's modulus a fifth too high. The moduli are Voigt's averages, an upper bound. Neighbours are counted within 1.32 times the cation's usual distance to its three nearest anions, and their means are over the cations. The mean bond length averages each kind of bond's median. The formation energy is from the elements' crystals and molecules, whose runs had their own cutoff and k-meshes, with no correction. The electrons' responses are plain r²SCAN's. ε∞ is from our DFT code, by perturbation theory on a 3×3×3 mesh, with the cells as VASP had relaxed them. The ions' part of κ is VASP's, with Born charges from a finite field at one k-point. The spectrum is VASP's, of independent electrons on a 3×3×3 mesh, with the empty bands raised by HSE06's shift. Tauc's line is fitted where α is 30,000 to 200,000 per cm, and no gap is given where it ends well below the cells' lowest transitions. The index is at 633 nm, from our DFT code's ε∞, with that spectrum's dispersion.", "check_against_measurements": {"summary": "Against measurements on dense films and bulk glasses of oxides and oxynitrides, this method's mean error, and its root-mean-square error in a change, were: density 1% low and 5% (45 cases); Young's modulus 18% low and 21% (29 cases); index 1% high and 3% (34 cases); dielectric constant κ 3% low and 37% (76 cases); Tauc gap 13% low and 23% (31 cases, and 1 with no value). Over amorphous materials of all sorts, they were 1% high and 2% for 50 bond lengths, and 1% high and 13% for 53 coordination numbers. No formation energy or thermal conductivity was compared. Those cases had ε∞ from VASP's finite field at one k-point, so the index and κ with our DFT code's ε∞ haven't been compared with measurements.", "properties": {"density": {"bar": "met", "least_change_taken_as_resolved": "12%"}, "Young's modulus": {"bar": "missed, with an error in a change of 21% (23% among films), against a bar of 11% and 64% for predicting no change", "least_change_taken_as_resolved": "26%"}, "refractive index": {"bar": "missed, with an error in a change of 4.1% among films, against a bar of 3.5% and 19% for predicting no change", "least_change_taken_as_resolved": "7%"}, "dielectric constant κ": {"bar": "missed, with an error in a change of 37% (45% among films), against a bar of 15% and 90% for predicting no change", "least_change_taken_as_resolved": "57%"}, "mean bond length": {"bar": "missed, with an error in a change of 2.7% among films, against a bar of 2% and 22% for predicting no change", "least_change_taken_as_resolved": "4%"}, "mean coordination number": {"bar": "missed, with an error in a change of 13% (15% among films), against a bar of 10% and 69% for predicting no change", "least_change_taken_as_resolved": "17%"}}}, "atoms_in_the_cell": {"Ga": 13, "In": 5, "O": 61, "Sn": 10, "Zn": 14}, "density_g_per_cm3": 5.973, "youngs_modulus_gpa": 116.618, "mean_coordination": 4.929, "mean_bond_length_angstrom": 2.01, "formation_energy_ev_per_atom": -1.775, "static_dielectric_constant": 14.819, "refractive_index": 2.067, "bulk_modulus_gpa": 94.35, "shear_modulus_gpa": 45.061, "electronic_dielectric_constant": 4.083, "hse06_gap_between_levels_at_gamma_ev": 2.549, "failures": [], "structure_from_the_learned_potential": {"cubic_cell_side_angstrom": 10.856, "positions_angstrom": {"Ga": [[4.726, 3.386, 8.887], [0.44, 7.868, 4.458], [6.046, 4.895, 5.988], [0.375, 9.721, 6.481], [2.211, 5.496, 8.942], [3.294, 9.174, 3.335], [5.808, 10.837, 4.732], [10.315, 3.385, 9.213], [6.436, 8.384, 9.536], [10.792, 2.046, 6.569], [9.498, 8.42, 8.486], [0.808, 8.367, 1.395], [2.912, 0.546, 5.646]], "In": [[2.434, 3.931, 0.906], [0.612, 4.439, 4.303], [7.92, 3.374, 0.564], [5.92, 4.777, 2.625], [10.788, 1.175, 1.006]], "O": [[3.249, 4.286, 8.003], [6.866, 9.043, 5.075], [8.26, 8.98, 9.777], [0.522, 3.729, 6.278], [4.43, 1.285, 4.68], [1.656, 2.24, 1.821], [1.024, 0.557, 6.108], [7.14, 6.388, 3.127], [0.683, 4.722, 9.792], [1.279, 0.436, 10.42], [9.163, 1.459, 5.907], [10.31, 9.514, 4.796], [5.149, 6.657, 6.519], [9.822, 2.734, 0.005], [3.274, 10.365, 9.083], [3.15, 5.457, 10.568], [3.368, 2.592, 10.098], [9.518, 4.032, 3.831], [1.859, 5.085, 2.685], [4.421, 6.272, 2.127], [7.168, 3.251, 5.52], [2.423, 5.744, 5.546], [3.782, 9.81, 6.338], [9.149, 10.724, 0.59], [5.945, 10.075, 10.299], [6.02, 3.978, 7.629], [7.239, 9.258, 1.883], [0.788, 10.162, 1.797], [10.146, 7.467, 0.993], [8.66, 8.824, 6.916], [8.302, 5.28, 10.804], [0.192, 9.459, 8.275], [7.43, 0.621, 3.996], [2.285, 2.868, 4.551], [3.33, 1.521, 7.263], [8.871, 3.695, 8.086], [2.365, 10.785, 3.86], [9.801, 1.245, 2.982], [5.094, 9.775, 3.376], [5.502, 7.175, 10.54], [5.833, 3.89, 10.435], [3.668, 9.009, 1.427], [1.638, 7.985, 3.036], [4.26, 3.408, 2.039], [4.107, 0.784, 1.514], [6.352, 0.525, 6.494], [0.471, 2.074, 8.372], [1.485, 8.361, 5.917], [7.675, 5.969, 5.987], [1.863, 7.9, 10.787], [6.973, 1.456, 0.654], [5.782, 8.999, 7.921], [5.675, 1.64, 8.761], [3.836, 7.734, 4.408], [8.408, 1.022, 8.486], [2.623, 7.203, 8.255], [10.025, 6.693, 8.61], [4.919, 4.74, 4.49], [7.298, 3.26, 2.558], [7.204, 6.855, 8.497], [10.43, 6.343, 4.517]], "Sn": [[4.881, 10.807, 7.854], [3.714, 7.208, 0.501], [6.867, 7.788, 6.65], [7.693, 0.212, 10.085], [3.299, 1.893, 3.091], [8.417, 2.43, 4.122], [2.248, 1.323, 8.975], [7.318, 2.286, 7.337], [3.321, 7.566, 6.385], [3.354, 5.859, 3.785]], "Zn": [[0.353, 0.001, 3.631], [8.634, 5.801, 4.14], [8.717, 8.654, 0.895], [2.575, 3.752, 6.294], [5.442, 10.102, 1.389], [8.046, 0.212, 2.212], [6.605, 5.582, 9.866], [5.084, 2.208, 0.539], [8.448, 10.307, 5.572], [6.489, 8.175, 3.341], [10.041, 6.074, 10.467], [1.894, 8.886, 9.084], [8.71, 5.581, 7.691], [2.609, 10.621, 0.761]]}}, "structure_relaxed_by_dft": {"cubic_cell_side_angstrom": 10.822, "positions_angstrom": {"Ga": [[4.706, 3.387, 8.867], [0.444, 7.852, 4.461], [6.02, 4.873, 5.959], [0.35, 9.711, 6.476], [2.2, 5.491, 8.91], [3.282, 9.155, 3.317], [5.779, 10.796, 4.735], [10.27, 3.363, 9.206], [6.432, 8.343, 9.489], [10.746, 2.069, 6.555], [9.483, 8.361, 8.459], [0.803, 8.32, 1.405], [2.906, 0.575, 5.636]], "In": [[2.376, 3.927, 0.88], [0.599, 4.435, 4.293], [7.88, 3.353, 0.568], [5.865, 4.76, 2.585], [10.752, 1.151, 1.016]], "O": [[3.243, 4.282, 7.968], [6.833, 9.013, 5.049], [8.248, 8.938, 9.748], [0.504, 3.762, 6.276], [4.429, 1.308, 4.666], [1.635, 2.228, 1.818], [1.017, 0.576, 6.1], [7.091, 6.364, 3.093], [0.706, 4.677, 9.815], [1.253, 0.41, 10.378], [9.114, 1.463, 5.901], [10.271, 9.496, 4.778], [5.141, 6.625, 6.504], [9.774, 2.701, 0.025], [3.269, 10.324, 9.07], [3.168, 5.432, 10.52], [3.34, 2.588, 10.073], [9.479, 4.019, 3.815], [1.837, 5.065, 2.669], [4.392, 6.279, 2.117], [7.12, 3.237, 5.505], [2.399, 5.754, 5.535], [3.796, 9.798, 6.315], [9.134, 10.655, 0.607], [5.919, 10.056, 10.214], [6.022, 3.995, 7.633], [7.194, 9.213, 1.859], [0.788, 10.113, 1.812], [10.109, 7.402, 1.016], [8.653, 8.795, 6.883], [8.295, 5.24, 10.74], [0.184, 9.45, 8.277], [7.396, 0.619, 3.989], [2.253, 2.835, 4.555], [3.336, 1.522, 7.26], [8.853, 3.675, 8.044], [2.363, 10.766, 3.85], [9.764, 1.246, 2.986], [5.073, 9.759, 3.351], [5.5, 7.131, 10.483], [5.819, 3.878, 10.425], [3.661, 8.984, 1.396], [1.664, 7.935, 3.039], [4.221, 3.407, 2.016], [4.083, 0.779, 1.507], [6.346, 0.521, 6.5], [0.471, 2.071, 8.354], [1.494, 8.368, 5.913], [7.665, 5.945, 5.94], [1.84, 7.847, 10.751], [6.947, 1.426, 0.671], [5.755, 8.943, 7.873], [5.658, 1.652, 8.749], [3.855, 7.724, 4.403], [8.397, 1.046, 8.483], [2.634, 7.2, 8.239], [10.06, 6.641, 8.563], [4.88, 4.731, 4.464], [7.256, 3.254, 2.554], [7.237, 6.834, 8.448], [10.383, 6.333, 4.501]], "Sn": [[4.884, 10.764, 7.865], [3.713, 7.186, 0.473], [6.862, 7.752, 6.607], [7.696, 0.2, 10.067], [3.283, 1.897, 3.078], [8.374, 2.425, 4.107], [2.236, 1.314, 8.952], [7.296, 2.281, 7.32], [3.336, 7.575, 6.375], [3.319, 5.871, 3.768]], "Zn": [[0.359, 0.032, 3.643], [8.598, 5.787, 4.085], [8.678, 8.583, 0.901], [2.565, 3.762, 6.266], [5.425, 10.083, 1.362], [8.031, 0.177, 2.229], [6.607, 5.544, 9.779], [5.06, 2.188, 0.531], [8.417, 10.277, 5.532], [6.41, 8.137, 3.32], [10.03, 6.033, 10.442], [1.876, 8.867, 9.07], [8.743, 5.551, 7.607], [2.592, 10.583, 0.757]]}}, "run_times": ["r²SCAN response to a field in our DFT code, 4 runs (101 to 103 atoms): 27 to 30 s each on one H100."]}